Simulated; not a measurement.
{"formula": "MgSO3", "space_group": "P2_1/c", "property": "band gap", "method": {"name": "HSE06, without phonons or spin–orbit coupling, but for the values that name the coupling", "program": "dft"}, "notes": ["Coordinates of k are in the reciprocal axes of the conventional cell."], "values": {"band_gap_eV": 6.72, "gap_type": "indirect, but nearly direct", "valence_top_at": "zone-boundary point k = (0.5, 0.5, −0.5)", "conduction_bottom_at": "zone-boundary point k = (0.5, 0, 0)", "least_direct_gap_eV": 6.73, "least_direct_gap_at": "zone-boundary point k = (0.5, 0, 0)", "band_gap_with_spin_orbit_eV": 6.72}, "structure": {"cell": {"a": 4.294, "b": 8.72, "c": 6.426, "beta": 92.55}, "sites": [["Mg", "4e", 0.2281, 0.2251, 0.4652], ["S", "4e", 0.254, 0.5715, 0.2918], ["O", "4e", 0.0925, 0.1144, 0.1841], ["O", "4e", 0.2436, 0.1006, 0.7403], ["O", "4e", 0.3147, 0.652, 0.085]], "relaxed_in": "r²SCAN", "starting_structure": "a calculated one from the Materials Project"}, "ground_state": {"method": "r²SCAN", "program": "dft", "energy_above_hull_meV_per_atom": 106, "band_gap_eV": 5.61, "magnetic_order": "none"}, "notes_on_the_results": {"notes": ["Spin–orbit coupling doesn't change the gap in r²SCAN on this structure, and so is taken not to change HSE06's.", "The remaining notes are on the crystal's structure and ground state.", "Another structure of this formula, one from the Materials Project in space group R-3, lies 29 meV per atom below the crystal."], "on_the_method": {"known_error": "In our tests on 19 crystals other than halides to which it gave over 6 eV, HSE06 missed the measured gap, mostly an edge of absorption, by 0.65 eV on average, and was usually too narrow."}}, "run_times": {"this_property": ["HSE06 single point with band energies (20 atoms, 24 k-points, bands at 6 k-points): 20 s on 16 vCPUs (Intel Xeon).", "r²SCAN+SOC single point with band energies (20 atoms, 54 k-points, with a search for the band edges over many further k-points): 16 s on 16 vCPUs (Intel Xeon).", "Together these used 9.6 vCPU-minutes.", "Of these, the runs added for a study of the band edges with spin–orbit coupling (methods run: r²SCAN+SOC) used 4.3 vCPU-minutes.", "A calculation may also rest on runs that weren't added for it."]}}